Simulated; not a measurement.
{"formula": "InZrBr5", "space_group": "C2/c", "property": "Bader charges", "method": {"name": "r²SCAN+rVV10, with Bader's analysis of the density", "program": "our DFT code", "known_error": "In our tests on over 100 crystals, our DFT code's and VASP's mean charges of an element differed by 0.01 e in the median, and by about 0.3 e at most, in perchlorates, where our DFT code's match a calculation with all the electrons."}, "notes": ["Sites are numbered by element in the order of the structure's list, and are given only where an element's atoms differ by 0.05 e or more.", "A Bader charge is not an oxidation state: in a salt it's usually smaller, and in an alloy it also counts how the atoms share the space.", "Our own script averages the atoms' charges, and gives any maximum of the density on a bond between two like atoms of a non-metal or metalloid to those atoms.", "The remaining notes are on the crystal's structure and ground state.", "The gap of a halide in r²SCAN+rVV10 is typically 25 to 35% too narrow, by our tests."], "caution": "The crystal's structure or ground state is in some doubt; see the notes after the results.", "structure": {"cell": {"a": 12.239, "b": 7.412, "c": 10.896, "beta": 114.12}, "sites": [["In", "4e", 0, 0.4967, 0.25], ["Zr", "4a", 0, 0, 0], ["Br", "4e", 0, 0.0539, 0.25], ["Br", "8f", 0.1169, 0.3019, 1.0328], ["Br", "8f", 0.196, 0.1753, 0.6168]], "relaxed_in": "r²SCAN+rVV10", "starting_structure": "a calculated one from the Alexandria database"}, "values": {"mean_charges_e": {"In": 0.8, "Zr": 2.24, "Br": -0.61}, "charges_of_unlike_sites_e": {"Br1": -0.65, "Br2": -0.61, "Br3": -0.59}, "mean_basin_volumes_Å3": {"In": 31.5, "Zr": 12.9, "Br": 36.2}}, "ground_state": {"method": "r²SCAN+rVV10", "program": "our DFT code", "energy_above_hull_meV_per_atom": 84, "magnetic_order": "none"}, "notes_on_the_results": {"notes": ["The remaining notes are on the crystal's structure and ground state.", "The crystal's relaxation moved far from the starting structure."]}, "run_times": {"this_property": ["Our DFT code, r²SCAN+rVV10 single point with Bader charges (14 atoms, 96 k-points): 9 s on 16 vCPUs (AMD EPYC)."]}}